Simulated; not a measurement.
{"formula": "AgCd2IO6", "space_group": "R3", "property": "spin–orbit splittings at the band edges", "method": {"name": "r²SCAN with spin–orbit coupling", "program": "dft", "known_error": "In our tests on 11 semiconductors with no atom heavier than tellurium, r²SCAN's split-off energies were typically 5% under the measured ones (in Carrier and Wei, arXiv:cond-mat/0403409), while its gaps are usually too narrow, and its spin splittings have had only one test against measurement (Sakano et al., arXiv:1205.3005)."}, "notes": ["The bands, and so the gap, were made self-consistent with spin–orbit coupling, with no atom moved.", "Coordinates of k are in the reciprocal axes of the conventional cell.", "The remaining notes are on the crystal's structure and ground state.", "r²SCAN puts Cu's and Ag's filled d levels too high, so such a compound's gap is typically 0.8 to 1.5 eV too narrow, and can close."], "values": {"r²SCAN_gap_without_the_coupling_eV": 0.35, "r²SCAN_gap_with_the_coupling_eV": 0.3, "valence_top_at": "near k = (0, 0, 0.56)", "conduction_bottom_at": "Γ", "valence_spin_splitting_meV": 56, "conduction_spin_splitting_meV": 0, "conduction_spin_splitting_coefficient_α_eV_Å": "under 0.05"}, "structure": {"cell": {"a": 5.652, "c": 14.612}, "sites": [["Ag", "3a", 0, 0, 0], ["Cd", "3a", 0, 0, 0.2178], ["Cd", "3a", 0, 0, 0.7369], ["I", "3a", 0, 0, 0.5227], ["O", "9b", 0.0628, 0.3745, 0.119], ["O", "9b", 0.0697, 0.671, 0.2698]], "relaxed_in": "r²SCAN", "starting_structure": "a calculated one from the Alexandria database"}, "ground_state": {"method": "r²SCAN", "program": "dft", "energy_above_hull_meV_per_atom": 5, "magnetic_order": "none"}, "notes_on_the_results": {"notes": ["Without the coupling, neither edge is a threefold level that lies clear of the other bands, so no split-off energy is given.", "Spins at the valence edge: the band's two branches lie 56 meV apart, with their spins along [0 0 1]. The edge is a valley away from the k-points at which time reversal makes them meet, so it has no linear coefficient. Of such points the band comes nearest to the edge at Γ, 78 meV lower, near which its branches part by 2αk, with α of 0.57 eV Å along [0 0 1] and next to nothing across it.", "Spins at the conduction edge: the band's two branches lie within 1 meV of each other. Near Γ they have no splitting that is linear in k, or one with a coefficient under 0.05 eV Å. The fit gives about 0.012, which is too small to be resolved here."]}, "run_times": {"this_property": ["r²SCAN+SOC single point with band energies (10 atoms, 5×5×5 k-mesh, with a search for the band edges over many further k-points): 11 s on 16 vCPUs (AMD EPYC)."]}}